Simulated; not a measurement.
{"formula": "Mn4RhS8", "space_group": "C2/m", "property": "lattice thermal conductivity", "of": {"temperature_K": 600}, "method": {"name": "the phonons' Boltzmann equation with three-phonon, four-phonon and isotope scattering but none by electrons or spins, and wave-like tunnelling between branches, on forces from r²SCAN", "program": "The DFT code, phono3py 4.13 and FourPhonon 1.3, with our own scripts for the force constants", "known_error": "In our test on six metals, against the lattice's part in published calculations that have the electrons' scattering, three came within 15% and three were about 2 to 4 times too high, and four carbides and nitrides that we checked for their high values were 4 to 9 times too high."}, "notes": ["The crystal is taken as perfectly ordered, and any mixing of its elements on one kind of site, as in a solid solution, would usually lower the conductivity, and greatly if their masses differ widely.", "The conductivity is a mean over directions, for the perfect lattice as it is at 0 K, whether or not that survives to this temperature.", "The force constants were fitted to the forces in 54 randomly displaced supercells, without the long-range forces of Born charges, which need a gap.", "In r²SCAN the crystal has no gap, or one of under 0.1 eV. Heat that electrons carry, which is most of a good metal's, is left out, and so is their scattering of phonons. In our test, InAs, InSb and black phosphorus, whose calculated gaps are under 0.1 eV, came within 13% of their measured conductivities. Cu, TiC and θ-TaN came within 15% of the lattice's part in published calculations that have that scattering, but W was 4 times as high. Al was about 2 to 3.5 times as high as published even without it. TiN, HfN, TaC and NbC, which were checked for their high values, were 4 to 9 times as high as published lattice parts.", "The strongest bonds set the cubic forces' share, which says little of a loosely held atom.", "The carriers' medians are weighted by the heat that each mode carries, and that of the free path needn't be the product of the other two. These medians follow whichever modes still carry the heat, so more scattering can raise them.", "Branches are counted from the lowest at each wavevector.", "The phonons' mesh has 630 wavevectors, and a listed mode's share of the heat is that of all its equivalent wavevectors together. The modes nearest Γ also stand for the longer waves that the mesh misses, so their shares, and those of the lowest frequencies, depend on the mesh.", "Tunnelling between branches is in the conductivity, and is left out of the shares of the heat and of the medians.", "An element's sites are numbered in the order in which the structure lists them.", "The heat capacity and the diffusivity too are the vibrations' alone.", "The supercells' electrons are smeared by 0.2 eV, which weakens any anomaly that comes from the Fermi surface.", "Wavevectors q are in the reciprocal axes of the conventional cell.", "The remaining notes are on the crystal's structure and ground state.", "r²SCAN can give a metal moments that are too large, or that the real one lacks, and can choose the wrong order."], "caution": "Some of these results are doubtful; see the notes after them.", "values": {"conductivity_W_per_m_K": 2.6, "conductivity_by_axis_W_per_m_K": {"a": 2.5, "b": 3.2, "c": 2.6}, "principal_conductivities_W_per_m_K": [2.1, 2.6, 3.2], "isotopically_pure_conductivity_W_per_m_K": 2.7, "conductivity_in_100_nm_grains_W_per_m_K": 2.1, "conductivity_by_axis_within_one_100_nm_grain_W_per_m_K": {"a": 2.0, "b": 2.6, "c": 2.1}, "frequency_below_which_heat_is_carried_in_100_nm_grains_cm-1": {"50%": 68, "90%": 135}, "percent_of_heat_by_the_lowest_three_branches_in_100_nm_grains": 81, "lattice_thermal_diffusivity_mm2_per_s": 1.2, "isochoric_heat_capacity_MJ_per_m3_K": 2.3, "heat_carriers": {"median_free_path_nm": 17, "median_speed_km_per_s": 2.8, "median_lifetime_ps": 5.9, "percent_of_heat_capacity_that_carries_half_the_heat": 1.1}, "frequency_below_which_heat_is_carried_cm-1": {"50%": 63, "90%": 120}, "percent_of_heat_by_frequency_cm-1": {"0 to 40": 24, "40 to 60": 22, "60 to 80": 25, "80 to 100": 13, "100 to 120": 6, "120 to 140": 2, "140 to 160": 2, "160 to 180": 2, "over 180": 4}, "percent_of_heat_by_branch": {"1": 24, "2": 30, "3": 31, "4": 3, "5": 2, "6": 1, "7 to 39": 9}, "modes_that_carry_the_most_heat": [{"branch": 3, "at": "q = (0, 1/9, 0)", "equivalent_wavevectors": 2, "frequency_cm-1": 31, "speed_km_per_s": 5.6, "lifetime_ps": 29, "percent_of_heat": 3.1}, {"branch": 3, "at": "q = (1/5, 0, −1/7)", "equivalent_wavevectors": 2, "frequency_cm-1": 33, "speed_km_per_s": 4.8, "lifetime_ps": 22, "percent_of_heat": 2.3}, {"branch": 3, "at": "q = (1/5, 1/9, 0)", "equivalent_wavevectors": 4, "frequency_cm-1": 47, "speed_km_per_s": 5.0, "lifetime_ps": 10, "percent_of_heat": 2.0}, {"branch": 1, "at": "q = (1/5, 1/9, −1/7)", "equivalent_wavevectors": 4, "frequency_cm-1": 24, "speed_km_per_s": 2.8, "lifetime_ps": 36, "percent_of_heat": 2.0}, {"branch": 3, "at": "q = (0, 1/9, 1/7)", "equivalent_wavevectors": 4, "frequency_cm-1": 48, "speed_km_per_s": 4.8, "lifetime_ps": 9.3, "percent_of_heat": 1.7}, {"branch": 3, "at": "q = (1/5, 1/9, −1/7)", "equivalent_wavevectors": 4, "frequency_cm-1": 47, "speed_km_per_s": 5.2, "lifetime_ps": 8.1, "percent_of_heat": 1.6}, {"branch": 2, "at": "q = (1/5, 1/9, −1/7)", "equivalent_wavevectors": 4, "frequency_cm-1": 27, "speed_km_per_s": 3.0, "lifetime_ps": 24, "percent_of_heat": 1.5}, {"branch": 3, "at": "q = (1/5, 2/9, 0)", "equivalent_wavevectors": 4, "frequency_cm-1": 70, "speed_km_per_s": 4.7, "lifetime_ps": 9.4, "percent_of_heat": 1.2}], "heat_capacity_weighted_anharmonic_linewidth_percent_of_frequency": 2.9, "cubic_forces_at_classical_thermal_displacements_percent_of_harmonic": 25, "four_phonon_percent_of_heat_carrying_phonons_scattering": 8, "tunnelling_percent_of_conductivity": 11}, "structure": {"cell": {"a": 11.089, "b": 6.833, "c": 7.898, "beta": 130.35}, "sites": [["Mn", "4g", 0, 0.2768, 0], ["Mn", "4i", 0.2747, 0, 0.5166], ["Rh", "2c", 0, 0, 0.5], ["S", "4i", 0.004, 0, 0.8081], ["S", "4i", 0.4604, 0, 0.1851], ["S", "8j", 0.2085, 0.2357, 0.666]], "relaxed_in": "r²SCAN", "starting_structure": "a calculated one from the Alexandria database"}, "ground_state": {"method": "r²SCAN", "program": "dft", "energy_above_hull_meV_per_atom": 44, "magnetic_order": "antiferromagnetic"}, "notes_on_the_results": {"notes": ["The direction of the lowest principal value lies 18° from the normal to b and c.", "The forces are those of the antiferromagnetic state that was calculated, at 0 K. Its spins then have less symmetry than the crystal, so the fit averages the force constants over their domains, and misses the harmonic forces by 4.2%. Heat that the spins carry is left out, and so is their scattering of phonons. That scattering would lower the lattice's part, above all where the spins are disordered.", "The conductivity would be 9% higher without four-phonon scattering, and unchanged in the relaxation-time approximation.", "Our own correction for the longest sound waves, which phono3py's mesh samples poorly, gives 10% of the conductivity.", "The grains' walls are taken to scatter every phonon. The conductivity in grains includes 0.29 W/(m K) of tunnelling, which was calculated again with the walls' scattering added to the modes' widths. The values by axis within one grain include tunnelling.", "Tunnelling isn't calculated again for the mean values without four-phonon scattering and with one isotope of each element, but is held at 0.29 W/(m K).", "By the fitted force constants, the lowest optical mode at Γ is 121 cm⁻¹, with 88% of its kinetic energy on Mn (86% on Mn1) and 12% on S (10% on S3); and the lowest mode of the waves that double the cell, at q = (0, 0, 1/2), is 57 cm⁻¹, moving the atoms mostly along a, with 45% of its kinetic energy on S (28% on S3), 32% on Mn (32% on Mn2) and 23% on Rh. A mode can be low because its atoms are heavy, so these shares needn't show which atom is held most loosely.", "A separate calculation of its harmonic spectrum, by frozen waves, found no imaginary mode at its own wavevectors.", "The remaining notes are on the crystal's structure and ground state.", "In its magnetic order, a distortion strains the crystal by up to 0.3% and shifts atoms by up to 0.03 Å, which is averaged out in the structure that is given.", "The ground state's bands, in r²SCAN, touch or overlap only slightly, and that functional can close a real gap."]}, "run_times": {"this_property": ["Drawing of randomly displaced supercells: 2 s on 4 vCPUs (Intel Xeon).", "r²SCAN single point, 58 runs (spin-polarised): from 66 s (78 atoms, 12 k-points) to 9.1 min (130 atoms, 40 k-points) on 16 vCPUs, summing to 2.8 h.", "phono3py and FourPhonon, phonon Boltzmann transport with three-phonon scattering and randomly sampled four-phonon processes, after a fit of force constants to given forces (13 atoms, 630 three-phonon q-points): 6.6 min on 16 vCPUs (AMD EPYC).", "Together these used 46 vCPU-hours."]}}